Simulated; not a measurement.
{"formula": "LaSnSb", "space_group": "Cmcm", "property": "optical response and colour of a metal", "method": {"name": "r²SCAN+rVV10", "program": "dft", "known_error": "In our tests on 21 metals, its reflectance near 633 nm missed the measured one by 4 percentage points in the median, but by 19 to 28 in copper, TiN and AuAl₂, and in an earlier test by 38 in VN."}, "notes": ["The spectrum is that of independent particles, without local fields or spin–orbit coupling. The free electrons' damping isn't calculated, but taken as 0.1 eV. The transitions between bands are smeared by 0.1 eV, and their lifetimes, which would smooth peaks and dips, are left out.", "A reflectance is a flat surface's at normal incidence, and the colour is that of its mirror reflection in daylight. They and ε are means over polarisations. The film is free-standing and has that mean ε, and the sunlight is AM1.5G. The sphere is far smaller than the wavelength, and a value for a range is a mean over photon energy.", "r²SCAN+rVV10 misplaces the f levels of La, so the transitions from or to them are unreliable.", "The lowest plasmon is taken as the first energy at which ε₁ rises through zero with an ε₂ under 2, or under 5 if that zero is sharp. The strongest peak of energy loss can lie far higher. Over 8 eV ε₁ often grazes zero, so the plasmon can be many eV wide, and another zero could have counted. Its energy hasn't been tested against measurement."], "values": {"unscreened_plasma_energy_of_free_electrons_eV": 3.97, "least_unscreened_plasma_energy_over_polarisations_eV": 2.92, "polarisation_of_plasmon_and_onset": "along c", "lowest_plasmon_eV": 13.96, "interband_onset_eV": null, "reflectance_percent": {"450 nm": 52, "550 nm": 59, "633 nm": 58, "650 nm": 57}, "permittivity_at_633_nm": {"ε1": -4.4, "ε2": 20}, "interband_ε2": {"0.5 eV": 74, "0.75 eV": 54, "1 eV": 44, "1.25 eV": 33, "1.5 eV": 25, "2 eV": 20, "3 eV": 12, "5 eV": 6.9}, "plasmonic_quality_−ε1/ε2_at_633_nm": 0.22, "colour_CIELAB": {"L*": 81, "a*": -2, "b*": 6, "C*": 6}, "sunlight_absorbed_by_an_opaque_piece_percent": 38, "daylight_through_a_10_nm_film_percent": 25, "width_of_hyperbolic_range_eV": 0.0, "absorption_of_a_small_sphere_in_water_um2_per_um3": {"400 to 700 nm": 17, "700 to 1350 nm": 5.3}, "mean_interband_ε2_from_800_to_2500_nm": 44}, "structure": {"cell": {"a": 4.563, "b": 17.303, "c": 4.415}, "sites": [["La", "4c", 0, 0.1013, 0.25], ["Sn", "4c", 0, 0.7492, 0.25], ["Sb", "4c", 0, 0.4343, 0.25]], "relaxed_in": "r²SCAN+rVV10", "starting_structure": "a calculated one from the Alexandria database"}, "ground_state": {"method": "r²SCAN+rVV10", "program": "dft", "energy_above_hull_meV_per_atom": 130, "magnetic_order": "none"}, "notes_on_the_results": {"notes": ["The free electrons' plasma energy is 3.97 eV (4.4 along a, 2.9 along b and 4.4 along c). The plasmon is given for light polarised along c, where the crystal conducts best. With the transitions between bands, the lowest plasmon lies at 13.96 eV, where that polarisation's ε₁ rises through zero and ε₂, with the free electrons' part, is 0.28.", "For light polarised along c, the ε₂ of the transitions between bands is already over 1 at 0.3 eV, the lowest energy that is looked at, so no onset is given. A clear window, in which it stays under 1 just above the plasmon, is looked for only where the plasmon lies under 5 eV.", "At 633 nm, by axis, ε is 3.5 + 16i along a, −3.8 + 23i along b and −13 + 22i along c. Depending on the polarisation, it reflects 47% along a, 59% along b and 68% along c, a contrast of 21 points.", "The absorption of a small sphere of it in water has no strong, clear peak between 0.5 and 5 eV, but rises to 78 μm² per μm³ by 5 eV. The sphere's plasmon needs ε₁ near −3.5 and a small ε₂.", "From 0.33 eV to 1.05 eV, ε₁ is negative for one polarisation and positive for another, and that is the widest of several such stretches. But to count as hyperbolic it has to be larger in size than ε₂ in both, and no such range is 0.05 eV wide. Within that stretch it comes nearest at 0.68 eV, where ε is −40 + 52i along a, 16 + 61i along b and −29 + 73i along c."]}, "run_times": {"this_property": ["r²SCAN+rVV10 single point with independent-particle optics (6 atoms, 384 k-points, 192-point k-mesh for the optics, 114 bands, k·p interpolation between the k-points): 73 s on 4 vCPUs (AMD EPYC)."]}}